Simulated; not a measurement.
{"formula": "TlHgRhF6", "space_group": "P312", "property": "refractive index and optical absorption", "method": {"name": "r²SCAN by independent particles, moved to HSE06's gap, without excitons, local fields, phonons or spin–orbit coupling", "program": "dft", "known_error": "In our tests on 54 crystals with direct gaps over 1.2 eV, it missed the refractive index measured below the gap by 3% on average, while Abbe numbers were about a quarter too high, and absorption near the edge was often only half the measured."}, "notes": ["If p, d or f levels of Tl and Hg form a band edge, spin–orbit coupling mixes them, which can brighten a weak or forbidden transition, though not one that parity forbids, and can shrink the spread between polarisations.", "If this gap lies between the filled and the empty d levels of Rh, excitations within that shell can absorb light far below it.", "The onsets share the error of HSE06's gap. In our tests on 13 compounds of Ru, Rh or Os without moments, to which it gave under 2.3 eV, HSE06's gap was always wider than the measured one, by 0.35 eV on average.", "In our tests on five halides of Tl or Pb, HSE06's gap with the coupling was 0.4 to 1.0 eV narrower than the measured one.", "Coordinates of k are in the reciprocal axes of the conventional cell.", "The remaining notes are on the crystal's structure and ground state.", "In our tests on compounds of Rh, Ir, Pd, Pt or Au with oxygen or a halogen, the gap in r²SCAN was typically 30 to 50% narrower than HSE06's, which may itself be too wide.", "With spin–orbit coupling a gap in r²SCAN is usually too narrow, so it needn't be nearer the real one than the gap without."], "caution": "Some of these results are doubtful; see the notes after them.", "values": {"refractive_index_at_long_wavelengths": 1.72, "electronic_permittivity": 2.97, "refractive_index_at_589_nm": 1.77, "refractive_index_at_589_nm_by_polarisation": {"across c": 1.8, "along c": 1.7}, "birefringence_at_long_wavelengths": 0.082, "birefringence_at_589_nm": 0.102, "abbe_number": 20, "onset_of_direct_absorption_at_1_per_μm_eV": 3.83, "onset_above_band_gap_eV": 0.43, "onset_of_direct_absorption_at_10_per_μm_eV": 3.9, "direct_absorption_at_589_nm_per_μm": 0, "efficiency_of_an_ideal_solar_cell_0.5_μm_thick_by_direct_absorption_percent": 0.2}, "structure": {"cell": {"a": 5.845, "c": 5.591}, "sites": [["Tl", "1a", 0, 0, 0], ["Hg", "1d", "1/3", "2/3", 0.5], ["Rh", "1f", "2/3", "1/3", 0.5], ["F", "6l", 0.3884, 0.0447, 0.6932]], "relaxed_in": "r²SCAN", "starting_structure": "a calculated one from the Alexandria database"}, "ground_state": {"method": "r²SCAN", "program": "dft", "energy_above_hull_meV_per_atom": 18, "magnetic_order": "none"}, "notes_on_the_results": {"notes": ["Every transition is moved up by 1.64 eV, which makes the least direct gap 3.81 eV, as in HSE06. The band gap in HSE06 is 3.40 eV, and without phonons nothing is absorbed between the two.", "The transition across r²SCAN's least direct gap, at a point near k = (0.67, −0.33, 0.29), is weak: its Kane energy 2|p|²/m is 0.05 eV, as a mean over polarisations (0.08 across c and 0.00 along c). No transition at that point up to 3.0 eV higher has a mean Kane energy of 1 eV. But absorption is strong just above that gap, so the transition across the least direct gap doesn't describe the edge.", "Some polarisation reaches 1 per μm at 3.82 eV, and at 3.92 eV all of them do, a spread of 0.09 eV. By axis, it is first reached at 3.82 eV across c and 3.92 eV along c.", "Up to 11 eV, the mean ε₂, smoothed by 0.1 eV, has 6 peaks, of which the lowest in energy and the most prominent are 2.5 at 4.0 eV, 1.7 at 6.1 eV, 3.3 at 7.7 eV and 5.2 at 8.6 eV.", "Spin–orbit coupling, which is left out, narrows the least direct gap by 0.15 eV, and may move the onsets by as much."]}, "run_times": {"this_property": ["HSE06 single point with band energies (9 atoms, 4×4×4 k-mesh, bands at 3 k-points): 43 s on 16 vCPUs (Intel Xeon).", "r²SCAN single point with independent-particle optics (9 atoms, 5×5×5 k-mesh, 85 bands, k·p interpolation between the k-points): 45 s on 4 vCPUs (Intel Xeon).", "r²SCAN single point with independent-particle optics (9 atoms, 5×5×5 k-mesh, 1 k-point for the optics, 20 empty bands): 21 s on 4 vCPUs (Intel Xeon).", "Together these used 16 vCPU-minutes."]}}